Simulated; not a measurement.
{"formula": "Rb3Ag2CuCl8", "space_group": "C2/m", "property": "electric field gradients and quadrupole couplings", "method": {"name": "r²SCAN+U+rVV10 (U = 3 eV on Cu)", "program": "dft", "known_error": "In our tests on 74 crystals, none a known magnet or with a U, 83 quadrupole couplings lay typically 10% from the measured ones, but small ones can be far off, and in four salts with nearly degenerate d orbitals Fe's Mössbauer splittings were mostly 1.6 to 3 times too large."}, "notes": ["The gradients are for atoms at rest. Vzz is the tensor's principal value of largest size. A coupling is the size of eQVzz/h, for the isotope's tabulated quadrupole moment Q (Stone, IAEA, INDC(NDS)-0833, 2021). A site's number counts its element's sites in the structure's order.", "The remaining notes are on the crystal's structure and ground state.", "In our tests on five chlorides and bromides, the gap in r²SCAN with a U was up to 1.5 eV too narrow."], "caution": "Some of these results are doubtful; see the notes after them.", "values": {"sites": {"Rb1": {"Vzz_1e21_V_per_m2": 3.21, "asymmetry": 0.98, "isotope": "87Rb", "quadrupole_coupling_size_MHz": 10.4, "highest_NQR_line_MHz": 5.96}, "Rb2": {"Vzz_1e21_V_per_m2": 1.96, "asymmetry": 0.73, "isotope": "87Rb", "quadrupole_coupling_size_MHz": 6.34, "highest_NQR_line_MHz": 3.44}, "Ag": {"Vzz_1e21_V_per_m2": -13.5, "asymmetry": 0.09}, "Cu": {"Vzz_1e21_V_per_m2": -8.81, "asymmetry": 0.09, "Vzz_axis": "at 88° to its shortest bond (to Cl)", "isotope": "63Cu", "quadrupole_coupling_size_MHz": 46.9, "highest_NQR_line_MHz": 23.5}, "Cl1": {"Vzz_1e21_V_per_m2": 11.8, "asymmetry": 0.04, "isotope": "35Cl", "quadrupole_coupling_size_MHz": 23.3, "highest_NQR_line_MHz": 11.6}, "Cl2": {"Vzz_1e21_V_per_m2": 11.9, "asymmetry": 0.25, "isotope": "35Cl", "quadrupole_coupling_size_MHz": 23.6, "highest_NQR_line_MHz": 11.9}, "Cl3": {"Vzz_1e21_V_per_m2": 23.3, "asymmetry": 0.17, "isotope": "35Cl", "quadrupole_coupling_size_MHz": 46.0, "highest_NQR_line_MHz": 23.1}}}, "structure": {"cell": {"a": 13.185, "b": 6.523, "c": 9.224, "beta": 102.74}, "sites": [["Rb", "2a", 0, 0, 0], ["Rb", "4i", 0.3542, 0, 0.6205], ["Ag", "4i", 0.2856, 0, 0.1703], ["Cu", "2c", 0, 0, 0.5], ["Cl", "4i", 0.1633, 0, 0.327], ["Cl", "4i", 0.3598, 0, 0.9613], ["Cl", "8j", 0.0822, 0.236, 0.6583]], "relaxed_in": "r²SCAN+U+rVV10 (U = 3 eV on Cu)", "starting_structure": "a calculated one from the Alexandria database"}, "ground_state": {"method": "r²SCAN+U+rVV10", "program": "dft", "energy_above_hull_meV_per_atom": 73, "magnetic_order": "none"}, "notes_on_the_results": {"notes": ["By Löwdin's projections, Cu's d orbitals hold 9.51 electrons, and dxy + dx²−y² − (dxz + dyz)/2 − dz² is −0.42, with z along the axis of Vzz. These counts move charge from anions to cations, so they compare only between sites with like neighbours, and to about 0.03 electron. A positive imbalance makes Vzz more positive, but uneven p orbitals, which aren't counted, often outweigh it.", "Where the asymmetry is near 1, Vzz's sign and axis say little.", "The remaining notes are on the crystal's structure and ground state.", "The crystal's relaxation began in space group P-3m1 with 14 atoms in the primitive cell, and didn't keep that symmetry."]}, "run_times": {"this_property": ["r²SCAN+U+rVV10 single point with electric field gradients (14 atoms, 108 k-points): 57 s on 4 vCPUs (Intel Xeon).", "r²SCAN+U+rVV10 single point (14 atoms, 108 k-points): 2.4 min on 4 vCPUs (Intel Xeon).", "Together these used 13 vCPU-minutes."]}}